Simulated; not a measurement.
{"film": "amorphous In–Ga–Zn oxide (In:Ga:Zn = 2:1:1)", "defect": "a doubly ionised oxygen vacancy", "series": "Oxygen vacancies in whole cells of amorphous In–Ga–Zn oxides, from film to film", "method": "Plane-wave PAW DFT in our DFT code, at the one k-point (¼, ¼, ¼) and at the film's own fixed lattice. r²SCAN found the structures, with the middle of a smooth cutoff at 330 eV in the searches and then at 540 eV. HSE06, DD-PBE0 and HISS are single points at those structures, at 510 eV. DD-PBE0 has 1/ε∞ = 0.267 of exact exchange, by the film's calculated ε∞, and HISS is a double range-separated hybrid. An even number of electrons was relaxed without spin, and then tested for a lower magnetic state in r²SCAN, but not in the hybrids. \"HSE06, relaxed\" has each structure converged again in HSE06. The search alone was at the k-point (½, ½, ½). A site is named by the metals about its O in the perfect film. A vacancy's site is the O's place that is left over when all O are matched to those by the least movement. The vacancy was relaxed at every O, and again with each near O halfway into it. Further starts came from a learned potential, which relaxed nine hard shakes at every O, and annealed the 16 lowest sites for 16 ps at up to 900 K. The neutral vacancy was relaxed at every O and about the lowest ionised forms, with metals drawn together, but had no anneal of its own, which may raise the level. A neutral form counts only if it keeps its electrons, though one that gives them to the conduction band may lie lower. A minimum or a hop wasn't kept if its atoms that move over 0.5 Å (16 or more, for a neutral form) form a chain across the cell, and so join their own images. A glass can relax for good when it's disturbed. So at low or limiting minima the defect was undone and the film relaxed, and any gain of over 0.05 eV was added back there, and at each minimum that is nearer to that film than to the first. That test can miss a gain, so a low site may still owe some of its depth to one. It can also find a gain that a form hadn't taken, which puts that form too high. A vacancy's O was put back in its own place and in other holes, 24 of them for the lowest sites. A minimum's chain across the cell was counted from the first film. But once the search had ended, up to two refused minima of charge +2 were tested further, if they lay over 0.05 eV under the lowest and had no chain as counted from a film that had relaxed for good. Each was kept if it stayed that low after more tests for a gain, and also after allowing for its change against plain vacancies in a cell four times as large. A gain that those tests found was also added back at any kept minimum that is nearer to its film than to every earlier one. The table's energies are r²SCAN single points at 540 eV on the search's structures. An O's lowest minimum may also be one that the search for hops came upon, and the low sites were searched hardest. The cell's lowest were relaxed again at 540 eV. A linear fit of ours, of the hybrids' energies to interatomic distances, then picked any further minima of charge +2 that a hybrid might put under the lowest, and up to three of those were converged too. One was passed over if it lay in another relaxed film, or if its own or a neighbour's undoing showed a gain in r²SCAN, or by that fit one of over half its depth in a hybrid. No value is the fit's. A formation energy has the Fermi level at the same method's conduction edge, with the atoms at rest, counts O from ½O₂ and H from ½H₂, and has Kumagai and Oba's correction for a charge's images, as the mean over the cell's converged structures at that charge. The level is the Fermi level at which the lowest forms that were found at the two charges tie, wherever they lie in the cell. It's counted from that edge, so one in the gap is negative. Lengths, charges and harmonic wavenumbers are r²SCAN's. In, Ga and Zn count as bonded to O within 2.65, 2.35 and 2.5 Å, and to H within 2.45, 2.2 and 2.25. A bond to O is broken or made if it passes that by 0.15 Å on both sides.", "film's_making": "The film is modelled by 8 cubic, periodic and stoichiometric cells of 171 atoms, with no surface and no hydrogen of their own. A learned potential cooled each from a melt, at 10 K/ps from 1,900 to 700 K, at no pressure. r²SCAN relaxed the cells to zero pressure, though a cube keeps a shear stress of about 1 GPa, and aged them: it put a vacancy (neutral, and +2) or a proton at each O, or a hydride beside each metal atom, relaxed, undid that and relaxed again, and kept any form that was over 0.04 eV lower with no O–O or metal–metal bond. A wider search can still find lower ones. A sputtered or ALD film isn't made so, and its structure may differ.", "known_errors": "In six cells of different compositions, r²SCAN's search for the ionised vacancy went on with more starts at every O, about 65% more hops and a longer anneal at 1,000 K, which lowered the lowest site in two, by 0.05 and 0.15 eV (2 and 10% of the long-range barrier). None of those cells was of lowered density. A minimum that is nearer to several relaxed films than to the first takes the greatest of their gains, which may be too much. At the search's own sites every method takes r²SCAN's gain, which the lowest has in about a third of the cells. Some of a site's depth in a hybrid may be a gain of the film's that r²SCAN lacks. The remaining tests were of defects at single sites in such films. Forms in five compositions were relaxed again in cells eight times as large, in r²SCAN at the lower cutoff and with no new search. Some bare vacancies then gave their electrons to the band, and fell by 0.4 to 1.5 eV (30% of r²SCAN's gap or more), so the small cell can hold forms that a film wouldn't. They were all three neutral ones whose filled level lay within 0.3 eV of the conduction edge, three of 13 from there to 0.7, and seven of nine at +1 within 0.6, but none of 13 deeper forms. With electrons kept at the defect, 39 levels moved by 0.05 eV (root mean square; 4% of that gap), and 81 formation energies by 0.06, but 20 others, in which more than five atoms move over 0.5 Å, by 0.18 (15%). At the same structures, 16 r²SCAN levels differed in VASP by 0.04 eV, and 40 formation energies by 0.07 (root mean squares; 3 and 5% of the gap). From each method's conduction edge, 29 levels lay on average 0.57 eV higher in r²SCAN than in the RPA with G₀W₀'s edge, and 0.40 higher in HSE06 (19 and 14% of G₀W₀'s gap). DD-PBE0's and HISS's differed from the RPA's by 2 and 5% of it (root mean squares), though their gaps are 17% wider.", "lab_check": "We found no measured thermodynamic level or formation energy of this defect in an amorphous film, so those and their trends with composition are unchecked. In crystalline ZnO, each method makes the vacancy deep, with no stable +1 charge, as is observed. Its filled level's depth there was 32% (1.0 eV) less than its absorption peak's energy in HSE06, which misses our bar of 0.8 eV, and 9 to 11% less in DD-PBE0 and HISS. With no bar set, 53 neutral vacancies' filled levels in amorphous InGaZnO₄ were compared with the mean optical depths of states in two sorts of transistor, which were put down to vacancies only by comparison with DFT. On average HSE06's were 17 and 31% too shallow, DD-PBE0's 36 and 13% too deep, and HISS's within 15%. HSE06's gap of amorphous InGaZnO₄ is 21% under measured ones, and DD-PBE0's and HISS's are 8 to 9% over.", "cell": {"name": "cell 1", "atoms": "In36 Ga18 Zn18 O99", "side_Å": 13.07, "film's_density_g/cm³": 6.1, "defects_per_cm³": "4e+20"}, "table_in_r²SCAN": {"columns": "the O that was taken out and its metals; after a plain relaxation, the O whose place is vacant, the furthest move of an atom in Å and the energy; and the energy of the lowest minimum that was found with the first O's place vacant. Energies are in eV, over the table's lowest.", "rows": ["72 In3 72 0.7 1.41 1.41", "73 In3Ga 73 0.4 1.60 1.60", "74 In2Zn2 74 0.6 2.10 1.89", "75 In2Ga 75 1.4 1.17 1.17", "76 In3 76 0.9 1.73 0.56", "77 InGaZn2 77 0.8 1.85 1.85", "78 In3 78 0.5 1.84 1.66", "79 In2GaZn 79 1.3 1.36 1.25", "80 InGaZn 80 1.3 1.90 1.90", "81 InGa2 81 0.8 1.77 1.77", "82 In2Ga 128 1.9 0.19 0.78", "83 In2Zn 102 2.6 1.10 1.32", "84 In2GaZn 84 0.8 1.67 1.67", "85 In3Ga 85 1.0 1.34 1.13", "86 In2Ga 86 0.5 1.54 0.89", "87 In2Zn2 87 0.5 1.36 1.12", "88 In2Ga 88 1.1 1.32 1.32", "89 InGaZn 89 0.7 2.29 2.29", "90 InGaZn 155 1.4 1.23 0.95", "91 In2Zn 91 1.1 0.76 0.63", "92 In2Ga 92 1.0 1.30 1.29", "93 In3Ga 93 0.3 1.85 1.80", "94 In2GaZn 85 2.2 1.31 1.91", "95 In2GaZn 95 0.8 1.77 1.77", "96 In2Zn2 96 0.6 2.14 2.14", "97 In2Ga 97 0.8 1.74 1.74", "99 InGa2Zn 99 0.8 1.10 0.95", "100 InGa2 151 2.2 0.76 1.47", "101 In2GaZn 101 1.1 1.11 1.11", "102 In3 102 0.6 1.10 0.73", "103 InGaZn 103 1.0 1.70 1.70", "104 In2Zn 104 1.2 0.94 0.94", "105 In2GaZn 105 0.8 0.57 0.31", "106 In4 106 0.5 2.49 2.31", "107 In3Ga 107 0.7 2.35 2.35", "108 In2GaZn 108 0.8 2.13 2.13", "109 In2Zn2 109 0.8 1.30 1.24", "110 In2Ga 151 1.7 1.07 none", "111 In2Zn2 111 0.6 1.83 1.69", "112 InGaZn 112 1.2 1.52 1.23", "113 In3 113 1.0 1.74 1.74", "114 In2Ga 114 0.7 1.45 1.36", "115 In2Ga2 115 1.1 1.00 0.94", "116 In3Zn 116 0.6 1.03 0.91", "117 In2Ga 159 1.9 0.72 none", "118 InGaZn 118 0.9 2.37 1.43", "119 In2Ga 139 1.5 1.03 1.28", "120 In3Zn 120 0.8 1.76 1.38", "121 InGaZn 121 1.0 1.18 1.18", "122 In2Ga 122 1.2 1.79 1.59", "123 In2Zn 123 1.5 1.66 1.66", "124 InGaZn 124 1.0 2.22 2.22", "125 InGaZn 125 1.1 1.48 1.48", "126 InGa2 128 2.6 0.00 1.49", "127 In2Ga 101 1.5 1.11 1.62", "128 InGaZn 128 1.3 0.19 0.00", "129 InGaZn2 129 0.9 2.13 2.13", "130 InGaZn 130 1.2 1.71 1.63", "131 In2Ga 131 0.7 1.72 1.72", "132 InGaZn 132 1.3 1.69 1.69", "133 InGaZn2 133 1.1 0.94 0.69", "134 InGa2 134 0.8 3.92 3.89", "135 In2GaZn 116 1.6 1.02 1.47", "136 InGaZn 136 0.8 1.20 0.78", "137 GaZn2 137 0.9 1.44 1.21", "138 In2Ga 138 0.7 3.12 2.50", "139 In2GaZn 139 1.2 1.03 1.03", "140 In2GaZn 140 0.9 2.87 2.60", "141 In2GaZn 141 1.3 1.20 1.18", "142 In2Zn2 142 0.6 1.83 1.83", "143 Ga2Zn 143 1.1 1.15 0.87", "144 In3Zn 101 2.8 1.11 3.30", "145 In2GaZn 145 1.3 1.76 1.37", "146 In3 146 1.1 1.79 1.62", "147 In4 147 0.6 0.47 0.47", "148 In2GaZn 148 0.9 1.79 1.13", "149 Ga2Zn2 149 0.5 2.62 2.62", "150 In2Ga 150 0.9 0.20 0.19", "151 In2GaZn 151 0.8 0.69 0.52", "152 In3Zn 116 2.5 1.03 1.87", "153 In2Zn2 153 0.6 2.13 2.13", "154 InGaZn 154 0.6 1.95 1.95", "155 In3Ga 155 1.1 1.39 1.22", "156 In2Ga 156 1.5 2.00 1.80", "157 InGaZn2 157 0.9 1.74 1.25", "158 In3Ga 158 1.0 1.25 0.98", "159 In2Zn 159 0.8 0.72 0.72", "160 In2GaZn 160 0.9 1.51 1.28", "161 In2GaZn 161 1.1 1.92 1.92", "162 In3 162 0.5 1.67 1.67", "163 In4 163 0.8 1.72 1.72", "164 In2Ga2 164 0.9 1.65 0.69", "165 In3Zn 165 0.7 1.73 1.73", "166 InZn3 166 0.8 1.41 1.28", "167 In3Zn 155 2.1 1.95 none", "168 Ga2Zn 168 0.7 0.73 0.64", "169 InGaZn 139 1.9 1.47 1.55", "170 In2Zn 170 0.6 2.05 1.49"], "after_a_plain_relaxation": {"mean_eV": 1.51, "standard_deviation_eV": 0.61, "mean_by_metals_eV": {"In2Zn": "1.21 at 6 sites", "In2Ga": "1.34 at 16 sites", "In3Zn": "1.43 at 6 sites", "In2GaZn": "1.48 at 16 sites", "In4": "1.56 at 3 sites", "InGaZn": "1.61 at 15 sites", "In3": "1.61 at 7 sites", "InGa2": "1.61 at 4 sites", "In3Ga": "1.63 at 6 sites", "InGaZn2": "1.67 at 4 sites", "In2Zn2": "1.81 at 7 sites"}}}, "O_whose_plain_relaxation_failed_or_spanned_the_cell": {"In2Ga2": 1}, "cell's_gap_eV": {"r²SCAN": 1.39, "HSE06": 2.46, "DD-PBE0": 3.31, "HISS": 3.38, "HSE06, relaxed": 2.52}, "lowest_at_charge_+2": [{"site": "O 128 (InGaZn)", "its_metals_in_the_perfect_film_(and_how_many_O_each_has)": "Ga at 1.94 Å (5 O), Zn at 1.95 Å (4 O), In at 2.06 Å (5 O)", "film's_change": {"furthest_move": "Zn by 1.39 Å", "move_over_0.5_Å": "1 Zn and 6 O", "bonds_broken": "1 In–O and 2 Zn–O", "bonds_made": "3 In–O and 2 Zn–O"}, "atoms_within_3.5_Å_xyz": "O -0.25 1.24 1.18; In 1.40 1.14 -0.23; O 1.38 -1.07 -0.71; Ga -0.78 -0.29 1.98; O 0.72 -1.35 2.13; Ga 0.92 -2.40 0.58; O -2.25 -0.92 1.06; O 0.73 1.41 -2.48; O -2.44 0.38 -1.86; O 0.48 3.21 -0.35; O 2.50 1.18 1.78; O -0.65 -3.26 0.24; Zn -0.94 0.73 -3.11; Ga -1.00 2.99 1.25; In -3.37 0.46 0.04", "formation_energy_eV": {"r²SCAN": 1.75, "HISS": 3.19}, "notes": ["Here or in a minimum beside it the film itself has relaxed for good, for which 0.25 eV, from the search, was added to every method's energy."]}, {"site": "O 128 (InGaZn)", "its_metals_in_the_perfect_film_(and_how_many_O_each_has)": "Ga at 1.94 Å (5 O), Zn at 1.95 Å (4 O), In at 2.06 Å (5 O)", "film's_change": {"furthest_move": "Zn by 1.34 Å", "move_over_0.5_Å": "1 Zn and 4 O", "bonds_broken": "1 In–O and 1 Zn–O", "bonds_made": "3 In–O and 1 Zn–O"}, "formation_energy_eV": {"r²SCAN": 1.93, "DD-PBE0": 3.06, "HISS": 3.38}, "notes": ["Converging it again in HSE06 moved an atom by 0.8 Å, to the same structure as another site, so the two count once in relaxed HSE06.", "Here or in a minimum beside it the film itself has relaxed for good, for which 0.25 eV, from the search, was added to every method's energy."]}, {"site": "O 150 (In2Ga)", "film's_change": {"furthest_move": "O by 0.86 Å", "move_over_0.5_Å": "1 O, 1 In and 1 Ga", "bonds_made": "1 Ga–O"}, "formation_energy_eV": {"r²SCAN": 1.95, "HSE06": 2.04, "DD-PBE0": 2.78, "HISS": 2.89, "HSE06, relaxed": 2.12}}], "lowest_at_charge_0,_from_219_starts": [{"site": "O 170 (In2Zn)", "trapped_electrons": {"of_the_highest_filled_level": "In with 3 O has 20% (and gains 0.69 e), Zn with 2 O has 20% (and gains 0.45 e)", "closest_of_those_metals": "In–Zn at 2.52 Å, against 3.37 in the perfect film"}, "film's_change": {"furthest_move": "In by 1.06 Å", "move_over_0.5_Å": "1 In", "bonds_broken": "2 In–O", "bonds_made": "1 In–O"}, "atoms_within_3.5_Å_xyz": "Zn -1.28 -0.77 0.76; In -0.33 1.56 0.88; In 1.97 -1.00 -0.76; O 2.30 0.11 1.09; O -1.24 -2.31 -0.40; O 0.33 2.67 -0.82; O 1.91 0.49 -2.15; Ga 0.53 1.71 -2.41; O -1.10 0.91 -2.66; O 1.73 -2.60 0.67; O -2.22 -1.50 2.24", "formation_energy_eV": {"r²SCAN": 2.7, "HSE06": 2.45, "DD-PBE0": 2.49, "HISS": 2.8, "HSE06, relaxed": 2.45}}, {"site": "O 86 (In2Ga)", "trapped_electrons": {"of_the_highest_filled_level": "In with 3 O has 22% (and gains 0.71 e), In with 4 O has 14% (and gains 0.40 e)", "closest_of_those_metals": "In–In at 2.82 Å, against 3.51 in the perfect film"}, "film's_change": {"furthest_move": "O by 0.76 Å", "move_over_0.5_Å": "1 O", "bonds_broken": "1 In–O", "bonds_made": "1 In–O"}, "formation_energy_eV": {"r²SCAN": 2.85, "HSE06": 2.69, "DD-PBE0": 2.73, "HISS": 3.11, "HSE06, relaxed": 2.69}}], "level_(+2/0)_from_the_conduction_edge_eV": {"r²SCAN": 0.47, "HSE06": 0.2, "DD-PBE0": -0.15, "HISS": -0.04, "HSE06, relaxed": 0.17}, "methods_agree_on_its_sign": false, "notes": ["The defect was undone at 47 minima of charge +2, and gains of up to 0.25 eV were added back at 9 of all 474."], "run_times": ["rough r²SCAN relaxations of a search, in our DFT code, 95 runs (170 to 171 atoms): 64 to 698 s each on 8 vCPUs (AMD EPYC, Intel Xeon).", "relaxations with a learned potential, and not DFT, 2 runs (170 atoms): 57 to 60 s each on one shared H100.", "anneals by molecular dynamics, and relaxations with a learned potential, and not DFT, 2 runs (170 atoms): 174 to 402 s each on one shared H100.", "r²SCAN single points at the search's sites, with the search for lower states, in our DFT code, 7 runs (170 atoms): 25 to 119 s each on one H200.", "rough r²SCAN relaxations of a search, in our DFT code, 28 runs (170 atoms): 13 to 64 s each on one H200.", "r²SCAN relaxation and single point, in our DFT code, 8 runs (170 to 171 atoms): 13 to 19 s each on one H200.", "single points in HSE06, DD-PBE0, HISS, with the search for lower states, in our DFT code, 16 runs (170 to 171 atoms): 37 to 53 s each on one H200.", "HSE06 relaxation and single point, in our DFT code, 8 runs (170 to 171 atoms): 20 to 29 s each on one H200.", "single points in r²SCAN, HSE06, DD-PBE0, HISS, with the search for lower states, in our DFT code (171 atoms): 138 s on one H200.", "single points in HSE06, with the search for lower states, in our DFT code (171 atoms): 36 s on one H200.", "the whole cell's rough r²SCAN force constants, by finite differences, in our DFT code, 13 runs (170 atoms): 129 to 170 s each on one H200.", "r²SCAN saddle search and single point, in our DFT code, 8 runs (170 atoms): 13 to 24 s each on one H200.", "HSE06 saddle search and single point, in our DFT code, 8 runs (170 atoms): 28 to 37 s each on one H200.", "the molecule O₂ in each method, in our DFT code (2 atoms): 291 s on 8 vCPUs (AMD EPYC).", "r²SCAN saddle search and single point, in our DFT code, 6 runs (170 atoms): 479 to 804 s each on 8 vCPUs (AMD EPYC, Intel Xeon).", "single points in HSE06, DD-PBE0, HISS, with the search for lower states, in our DFT code, 6 runs (170 atoms): 39 to 57 s each on one H100.", "HSE06 saddle search and single point, in our DFT code, 6 runs (170 atoms): 31 to 41 s each on one H100.", "the whole cell's rough r²SCAN force constants, by finite differences, in our DFT code, 6 runs (170 atoms): 139 to 184 s each on one H100."]}